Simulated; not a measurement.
{"formula": "Rb2ThSi3O9", "space_group": "P6_3/m", "property": "relaxed structure and formation energy", "method": {"name": "r²SCAN", "program": "our DFT code", "known_error": "On oxides and halides in our tests, it missed measured formation enthalpies by 0.07 eV per atom and volumes by 1% on average. Its competing phases and elements may have used one too. Put on one zero, their energies agreed within 0.13 meV per atom in nine of ten, but about one magnetic run in fifty ended in another state."}, "notes": ["A learned potential took the relaxation's first steps, and DFT finished it. No distortion of lower symmetry was looked for, except any that an order of spins or orbitals brings, so the crystal may be unstable against one.", "The values with spin–orbit coupling rest on a further run, with no atom moved. All the others leave it out. In our tests on ThN and ThTe, the coupling raised the formation energy by 0.01 eV per atom in our DFT code, but by 0.06 and 0.03 in VASP.", "The hull is built from a list of measured and predicted phases of these elements, in the same method. Most of those were relaxed by a learned potential and then loosely by DFT, which in a few left the potential's cell as it was.", "In our tests the cohesive energies of Th to Cm missed by up to 1 eV per atom.", "A label such as O1 counts that element's sites, in the structure's order.", "The formation energy is relative to bcc Rb, fcc Th, diamond Si and O₂ molecules.", "Our list of phases has no other structure of this formula, so none was compared.", "Thorium has no stable isotope, so this crystal is radioactive.", "The gap in r²SCAN is typically 20 to 30% too narrow, by our tests."], "structure": {"cell": {"a": 7.312, "c": 10.644}, "sites": [["Rb", "4f", "1/3", "2/3", 0.0566], ["Th", "2b", 0, 0, 0], ["Si", "6h", 0.4013, 0.1316, 0.25], ["O", "6h", 0.4913, 0.3882, 0.25], ["O", "12i", 0.0288, 0.7548, 0.6224]], "relaxed_in": "r²SCAN", "before_relaxation": {"source": "a measured one from the Crystallography Open Database", "space_group": "P6_3/m", "cell": {"a": 7.306, "c": 10.604}, "sites": [["Rb", "4f", "1/3", "2/3", 0.0593], ["Th", "2b", 0, 0, 0], ["Si", "6h", 0.4015, 0.134, 0.25], ["O", "6h", 0.4931, 0.3899, 0.25], ["O", "12i", 0.032, 0.7574, 0.6224]]}}, "values": {"formation_energy_eV_per_atom": -3.119, "energy_above_hull_meV_per_atom": 0, "cohesive_energy_eV_per_atom": 6.25, "band_gap_eV": 5.23, "gap_is_direct": false, "least_direct_gap_eV": 5.31, "density_g_per_cm3": 4.25, "volume_Å3_per_atom": 16.43, "magnetic_order": "none", "formation_energy_with_spin_orbit_eV_per_atom": -3.12, "band_gap_with_spin_orbit_eV": 5.19, "least_direct_gap_with_spin_orbit_eV": 5.21, "dimensions_of_bonding": 3, "is_polar": false, "nearest_neighbours_Å": {"Si–O": 1.61, "Th–O": 2.31, "Rb–O": 2.97}, "neighbours": {"Rb": "9 O (3 at 2.97, 3 at 3.23 and 3 at 3.47 Å) [3 more O at 3.60 Å]", "Th": "6 O at 2.31 Å [ThO₆ octahedron]", "Si": "4 O (2 at 1.61 and 2 at 1.65 Å) [SiO₄ tetrahedron, angles 106 to 116°]", "O1": "2 Si at 1.65 Å (134° apart) and 2 Rb at 3.47 Å", "O2": "1 Si at 1.61 Å, 1 Th at 2.31 Å and 2 Rb at 2.97 and 3.23 Å"}, "shortest_distances_of_other_pairs_Å": {"Si–Si": 3.04, "Rb–Si": 3.71, "Th–Si": 3.71}, "lowest_mixture_of_other_formulas": [{"formula": "Rb2Si2O5", "space_group": "P2_1/c", "share_of_atoms": 0.45, "formation_energy_eV_per_atom": -2.729, "structure_is_by_analogy": true}, {"formula": "Rb2ThSi6O15", "space_group": "P-1", "share_of_atoms": 0.4, "formation_energy_eV_per_atom": -3.088}, {"formula": "ThO2", "space_group": "Fm-3m", "share_of_atoms": 0.15, "formation_energy_eV_per_atom": -4.194, "structure_is_from": "the Materials Project"}], "energy_above_that_mixture_meV_per_atom": -27}, "measured": ["Measured at an unlisted temperature: a = 7.306 Å and c = 10.604 Å (Mann et al., Crystal Growth & Design, 2015; COD 4512918). The relaxed volume is 0.5% larger. In the measured cell, the relaxed fractional coordinates put every atom within 0.03 Å of its measured place.", "Measured: volume 16.34 Å³/atom (293 K, diffraction)."], "notes_on_the_results": {"notes": ["Through its 6 O, Th shares corners with 6 Si. Through its 4 O, Si shares corners with 2 Th and 2 Si (Si–O–Si 134°). That count leaves out Rb.", "The relaxed crystal is itself among the listed phases, and the Materials Project or the COD lists a sample in its space group.", "No moments survive from a start with parallel spins.", "The band gap is indirect, from M to Γ. The least direct gap lies at Γ."]}, "run_times": {"relaxation_and_ground_state": ["The learned potential PET-MAD, first guess at the structure, which DFT may not use (30 atoms): 11 s on 4 vCPUs (AMD EPYC).", "Our DFT code, r²SCAN single point, 2 runs (30 atoms): 12 s (48 k-points, spin-polarised) and 12 s (100 k-points) on 16 vCPUs (AMD EPYC).", "Our DFT code, r²SCAN single point (30 atoms, 18 k-points): 10 s on 4 vCPUs (AMD EPYC).", "Our DFT code, r²SCAN relaxation (30 atoms, 48 k-points, 5 steps): 15 s on 16 vCPUs (AMD EPYC).", "Our DFT code, r²SCAN single point with band energies, 2 runs (30 atoms, 48 k-points): 7 s (bands at 10 k-points) and 15 s (bands at 25 k-points) on 16 vCPUs (AMD EPYC).", "Our DFT code, r²SCAN+SOC single point with band energies (30 atoms, 18 k-points, bands at 8 k-points): 19 s on 16 vCPUs (AMD EPYC).", "Together these used 23 vCPU-minutes."]}}